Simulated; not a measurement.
{"series": "Wet etching by HF, with 3 further water molecules: SiR with three bridges to the cage Si₄O₆", "what_changes": "the group R on the centre", "about": "These values are gathered from the members' own records, and the series may have further members that aren't given here. A pair of members is compared in the methods that have both. The methods disagree on it if two put it in opposite orders, each by more than any stated margin, and it's otherwise too close to tell if one is within that margin. Signs are counted likewise. A percentage is null where the mean size is within the margin. Agreement between methods doesn't show that they're right.", "quantities": [{"quantity": "the free-energy barrier at 25 °C, in kJ/mol, as the largest rise from the separate reactants, their complex or an intermediate", "methods_and_checks": ["Each cluster is a free molecule, whose name gives the bond that breaks after a dash, or as atoms 1 and 2 of its SMILES, and one step's rate isn't a film's etch rate. The functionals' values are def2-TZVPD single points by PySCF 2.15.1, in SMD water unless another continuum is named, on B3LYP-D4's structures, which a learned potential proposed, and with B3LYP-D4's vibrations. Any CCSD(T) is Psi4 1.11's DLPNO, with MP2's correction to the basis limit and ωB97M-V's solvation. The separate reactants are the cluster alone, and the etchant with its waters, each at 1 mol/L but for water, which is pure. Every method's barrier is along the path whose top is the lowest found by ωB97M-V, though it may start from a minimum beside that path, and every method's highest free energy is on that same path, which needn't be the lowest by the other methods. These calculations missed their check against measurements. ωB97M-V's barriers are 13 kJ/mol (17%) off on average for molecules in water, and order 49 of 53 clearly different pairs rightly, but its differences are about as far off as the measured ones are large. Against films' etch rates it's 27 kJ/mol (30%) off for Si, Ge and their compounds, and 44 (54%) too low for metals' oxides. It orders only 24 of 35 clear pairs of films rightly, and wrongly makes nitride faster than silica in dilute HF, and Ge slower than Si in H₂O₂."], "members": [{"member": "Si(OH)–O at a corner of the cage Si₄O₆, whose other corners bear H", "note": "Associative.", "ωB97M-V": 43.7, "PBE0-D3(BJ)": 44.6, "r²SCAN-D4": 38.5, "LC-ωPBE-D3(BJ)": 45.3, "ωB97M-V in C-PCM": 49.6}, {"member": "SiF–O at a corner of the cage Si₄O₆, whose other corners bear H", "note": "Associative.", "ωB97M-V": 37.7, "PBE0-D3(BJ)": 39.6, "r²SCAN-D4": 34.9, "LC-ωPBE-D3(BJ)": 38.8, "ωB97M-V in C-PCM": 43.0}, {"member": "SiH–O at a corner of the cage Si₄O₆, whose other corners bear H", "note": "Associative.", "ωB97M-V": 38.7, "PBE0-D3(BJ)": 39.1, "r²SCAN-D4": 35.1, "LC-ωPBE-D3(BJ)": 39.9, "ωB97M-V in C-PCM": 42.9}, {"member": "Si(CH₃)–O at a corner of the cage Si₄O₆, whose other corners bear H", "note": "Associative.", "ωB97M-V": 58.6, "PBE0-D3(BJ)": 60.5, "r²SCAN-D4": 54.7, "LC-ωPBE-D3(BJ)": 61.0, "ωB97M-V in C-PCM": 66.6}], "agreement": {"margin": 4.0, "all methods": {"on_each_member's_sign": {"agree": 4, "disagree": 0}, "on_each_pair's_order": {"agree": 3, "disagree": 0, "too_close_to_tell": 3}}, "PBE0-D3(BJ) against ωB97M-V": {"on_each_member's_sign": {"agree": 4, "disagree": 0}, "on_each_pair's_order": {"agree": 5, "disagree": 0, "too_close_to_tell": 1}, "mean_difference": 1.27, "mean_absolute_difference_as_percent_of_the_mean_size": 2.9, "mean_absolute_difference_in_changes_between_members_as_percent_of_their_mean_size": 8.1}, "r²SCAN-D4 against ωB97M-V": {"on_each_member's_sign": {"agree": 4, "disagree": 0}, "on_each_pair's_order": {"agree": 3, "disagree": 0, "too_close_to_tell": 3}, "mean_difference": -3.88, "mean_absolute_difference_as_percent_of_the_mean_size": 8.7, "mean_absolute_difference_in_changes_between_members_as_percent_of_their_mean_size": 11.1}, "LC-ωPBE-D3(BJ) against ωB97M-V": {"on_each_member's_sign": {"agree": 4, "disagree": 0}, "on_each_pair's_order": {"agree": 5, "disagree": 0, "too_close_to_tell": 1}, "mean_difference": 1.57, "mean_absolute_difference_as_percent_of_the_mean_size": 3.5, "mean_absolute_difference_in_changes_between_members_as_percent_of_their_mean_size": 6.4}, "ωB97M-V in C-PCM against ωB97M-V": {"on_each_member's_sign": {"agree": 4, "disagree": 0}, "on_each_pair's_order": {"agree": 5, "disagree": 0, "too_close_to_tell": 1}, "mean_difference": 5.85, "mean_absolute_difference_as_percent_of_the_mean_size": 13.1, "mean_absolute_difference_in_changes_between_members_as_percent_of_their_mean_size": 17.7}}}, {"quantity": "the path's highest free energy above the separate reactants at 25 °C, in kJ/mol", "methods_and_checks": ["Each cluster is a free molecule, whose name gives the bond that breaks after a dash, or as atoms 1 and 2 of its SMILES, and one step's rate isn't a film's etch rate. The functionals' values are def2-TZVPD single points by PySCF 2.15.1, in SMD water unless another continuum is named, on B3LYP-D4's structures, which a learned potential proposed, and with B3LYP-D4's vibrations. Any CCSD(T) is Psi4 1.11's DLPNO, with MP2's correction to the basis limit and ωB97M-V's solvation. The separate reactants are the cluster alone, and the etchant with its waters, each at 1 mol/L but for water, which is pure. Every method's barrier is along the path whose top is the lowest found by ωB97M-V, though it may start from a minimum beside that path, and every method's highest free energy is on that same path, which needn't be the lowest by the other methods. These calculations missed their check against measurements. ωB97M-V's barriers are 13 kJ/mol (17%) off on average for molecules in water, and order 49 of 53 clearly different pairs rightly, but its differences are about as far off as the measured ones are large. Against films' etch rates it's 27 kJ/mol (30%) off for Si, Ge and their compounds, and 44 (54%) too low for metals' oxides. It orders only 24 of 35 clear pairs of films rightly, and wrongly makes nitride faster than silica in dilute HF, and Ge slower than Si in H₂O₂."], "members": [{"member": "Si(OH)–O at a corner of the cage Si₄O₆, whose other corners bear H", "ωB97M-V": 43.7, "PBE0-D3(BJ)": 44.6, "r²SCAN-D4": 38.5, "LC-ωPBE-D3(BJ)": 45.3, "ωB97M-V in C-PCM": 49.6}, {"member": "SiF–O at a corner of the cage Si₄O₆, whose other corners bear H", "ωB97M-V": 37.7, "PBE0-D3(BJ)": 39.6, "r²SCAN-D4": 34.9, "LC-ωPBE-D3(BJ)": 38.8, "ωB97M-V in C-PCM": 43.0}, {"member": "SiH–O at a corner of the cage Si₄O₆, whose other corners bear H", "ωB97M-V": 38.7, "PBE0-D3(BJ)": 39.1, "r²SCAN-D4": 35.1, "LC-ωPBE-D3(BJ)": 39.9, "ωB97M-V in C-PCM": 42.9}, {"member": "Si(CH₃)–O at a corner of the cage Si₄O₆, whose other corners bear H", "ωB97M-V": 58.6, "PBE0-D3(BJ)": 60.5, "r²SCAN-D4": 54.7, "LC-ωPBE-D3(BJ)": 61.0, "ωB97M-V in C-PCM": 66.6}], "agreement": {"margin": 4.0, "all methods": {"on_each_member's_sign": {"agree": 4, "disagree": 0}, "on_each_pair's_order": {"agree": 3, "disagree": 0, "too_close_to_tell": 3}}, "PBE0-D3(BJ) against ωB97M-V": {"on_each_member's_sign": {"agree": 4, "disagree": 0}, "on_each_pair's_order": {"agree": 5, "disagree": 0, "too_close_to_tell": 1}, "mean_difference": 1.27, "mean_absolute_difference_as_percent_of_the_mean_size": 2.9, "mean_absolute_difference_in_changes_between_members_as_percent_of_their_mean_size": 8.1}, "r²SCAN-D4 against ωB97M-V": {"on_each_member's_sign": {"agree": 4, "disagree": 0}, "on_each_pair's_order": {"agree": 3, "disagree": 0, "too_close_to_tell": 3}, "mean_difference": -3.88, "mean_absolute_difference_as_percent_of_the_mean_size": 8.7, "mean_absolute_difference_in_changes_between_members_as_percent_of_their_mean_size": 11.1}, "LC-ωPBE-D3(BJ) against ωB97M-V": {"on_each_member's_sign": {"agree": 4, "disagree": 0}, "on_each_pair's_order": {"agree": 5, "disagree": 0, "too_close_to_tell": 1}, "mean_difference": 1.57, "mean_absolute_difference_as_percent_of_the_mean_size": 3.5, "mean_absolute_difference_in_changes_between_members_as_percent_of_their_mean_size": 6.4}, "ωB97M-V in C-PCM against ωB97M-V": {"on_each_member's_sign": {"agree": 4, "disagree": 0}, "on_each_pair's_order": {"agree": 5, "disagree": 0, "too_close_to_tell": 1}, "mean_difference": 5.85, "mean_absolute_difference_as_percent_of_the_mean_size": 13.1, "mean_absolute_difference_in_changes_between_members_as_percent_of_their_mean_size": 17.7}}}, {"quantity": "the free energy of the whole reaction with the neutral reagent, between separate molecules with no explicit water at 25 °C, in kJ/mol", "methods_and_checks": ["Each cluster is a free molecule, whose name gives the bond that breaks after a dash, or as atoms 1 and 2 of its SMILES, and one step's rate isn't a film's etch rate. The functionals' values are def2-TZVPD single points by PySCF 2.15.1, in SMD water unless another continuum is named, on B3LYP-D4's structures, which a learned potential proposed, and with B3LYP-D4's vibrations. Any CCSD(T) is Psi4 1.11's DLPNO, with MP2's correction to the basis limit and ωB97M-V's solvation. The separate reactants are the cluster alone, and the etchant with its waters, each at 1 mol/L but for water, which is pure.", "Against eight measured equilibria, ωB97M-V's net reactions are 28 kJ/mol (109%) too favourable for the four in which HF replaces a borate's OH, and 6 (47%) off on average for the rest.", "Against the NBS tables (Wagman et al., J. Phys. Chem. Ref. Data 11, Suppl. 2, 1982), ωB97M-V in SMD hydrates a lone HF 14 kJ/mol (43%) too weakly, and a water 4 kJ/mol (16%) too strongly, which by itself makes the side with HF too high."], "members": [{"member": "Si(OH)–O at a corner of the cage Si₄O₆, whose other corners bear H", "ωB97M-V": -76.9, "PBE0-D3(BJ)": -79.7, "r²SCAN-D4": -86.2, "LC-ωPBE-D3(BJ)": -74.6, "CCSD(T)": -81.4, "ωB97M-V in C-PCM": -75.8}, {"member": "SiF–O at a corner of the cage Si₄O₆, whose other corners bear H", "ωB97M-V": -80.3, "PBE0-D3(BJ)": -82.3, "r²SCAN-D4": -89.4, "LC-ωPBE-D3(BJ)": -77.5, "CCSD(T)": -84.5, "ωB97M-V in C-PCM": -78.8}, {"member": "SiH–O at a corner of the cage Si₄O₆, whose other corners bear H", "ωB97M-V": -80.1, "PBE0-D3(BJ)": -82.6, "r²SCAN-D4": -89.8, "LC-ωPBE-D3(BJ)": -77.7, "CCSD(T)": -83.3, "ωB97M-V in C-PCM": -78.9}, {"member": "Si(CH₃)–O at a corner of the cage Si₄O₆, whose other corners bear H", "ωB97M-V": -74.3, "PBE0-D3(BJ)": -76.3, "r²SCAN-D4": -83.4, "LC-ωPBE-D3(BJ)": -71.8, "CCSD(T)": -77.0, "ωB97M-V in C-PCM": -72.8}], "agreement": {"margin": 4.0, "all methods": {"on_each_member's_sign": {"agree": 4, "disagree": 0}, "on_each_pair's_order": {"agree": 2, "disagree": 0, "too_close_to_tell": 4}}, "PBE0-D3(BJ) against ωB97M-V": {"on_each_member's_sign": {"agree": 4, "disagree": 0}, "on_each_pair's_order": {"agree": 2, "disagree": 0, "too_close_to_tell": 4}, "mean_difference": -2.32, "mean_absolute_difference_as_percent_of_the_mean_size": 3.0, "mean_absolute_difference_in_changes_between_members_as_percent_of_their_mean_size": null}, "r²SCAN-D4 against ωB97M-V": {"on_each_member's_sign": {"agree": 4, "disagree": 0}, "on_each_pair's_order": {"agree": 2, "disagree": 0, "too_close_to_tell": 4}, "mean_difference": -9.3, "mean_absolute_difference_as_percent_of_the_mean_size": 11.9, "mean_absolute_difference_in_changes_between_members_as_percent_of_their_mean_size": null}, "LC-ωPBE-D3(BJ) against ωB97M-V": {"on_each_member's_sign": {"agree": 4, "disagree": 0}, "on_each_pair's_order": {"agree": 2, "disagree": 0, "too_close_to_tell": 4}, "mean_difference": 2.5, "mean_absolute_difference_as_percent_of_the_mean_size": 3.2, "mean_absolute_difference_in_changes_between_members_as_percent_of_their_mean_size": null}, "CCSD(T) against ωB97M-V": {"on_each_member's_sign": {"agree": 4, "disagree": 0}, "on_each_pair's_order": {"agree": 2, "disagree": 0, "too_close_to_tell": 4}, "mean_difference": -3.65, "mean_absolute_difference_as_percent_of_the_mean_size": 4.7, "mean_absolute_difference_in_changes_between_members_as_percent_of_their_mean_size": null}, "ωB97M-V in C-PCM against ωB97M-V": {"on_each_member's_sign": {"agree": 4, "disagree": 0}, "on_each_pair's_order": {"agree": 2, "disagree": 0, "too_close_to_tell": 4}, "mean_difference": 1.32, "mean_absolute_difference_as_percent_of_the_mean_size": 1.7, "mean_absolute_difference_in_changes_between_members_as_percent_of_their_mean_size": null}}}]}